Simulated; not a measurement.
{"material": "amorphous SiO₂/largely crystalline HfO₂ with an oxide layer of 75% Dy and 25% Lu", "family": "dipole layers between amorphous silica and largely crystalline hafnia", "design": {"dopant": "Dy", "codopant": "Lu", "share": 25}, "added_cations_1e14_per_cm2": {"Dy": 5.44, "Lu": 1.81}, "method": "Learned potentials made this structure. NEP89 quenched the two films, and PET-MAD relaxed them, and then, with every mass set to 25 u, melted the middle of the stack at 5000 K, held it at 3200 K for 4.5 ps, cooled it to 1400 K in 9 ps and then to 100 K, and relaxed it. r²SCAN in our DFT code at 500 eV (PAW, Γ point, dipole correction) then relaxed it for up to 12 steps, towards 0.12 eV/Å. Atoms tagged 0 stayed where the potentials put them, and those tagged 2 moved as one body. The undoped stacks' and crystalline oxides' values were calculated beforehand in our DFT code, with the same PAW files. A threshold shift is the vacuum step of a blank, which is the same stack with a layer of HfO₂, less this stack's. The learned potential is poor for open 4f shells, so it melted Y in place of Dy, and only the DFT relaxation tells the two apart. There Dy is trivalent, with its 4f electrons held in the core, so their levels are left out of the gap.", "check_against_measurements": "This method missed its check: for six elements, differences between mean shifts were 0.32 V off, where 0.25 was allowed and predicting no change gives 0.44. That supports a large change's direction, and not its size. The other quantities are unchecked. Measured with Dy alone, in other stacks: about −0.25 V from a 1 nm cap, of which an unknown share reached the interface (Van Elshocht et al., Journal of Vacuum Science and Technology B 27, 209, 2009). No measured shift was compared for Lu.", "limits": "There is no silicon channel, gate metal or fixed charge, and the layer was put at the interface by hand. The potentials have no explicit long-range electrostatics. PET-MAD's energies favour large dipoles more than r²SCAN's do, so it probably exaggerates differences between layers. The slab's free faces can set its gap. The melt's height is fixed by an assumed volume for each oxide, which the added thickness mostly repeats.", "note": "This is one small glass. Its step scatters from glass to glass by 0.6 to 1.2 V, depending on the layer, so only the mean of many is a prediction. A state's shares are as our DFT code divides it among the atoms, and another division would give other shares.", "caution": "Some of these results are doubtful; see the notes after them.", "zero_of_the_shifts": "The blank only adds HfO₂ to HfO₂, which should shift nothing, yet its vacuum step lies 0.26 ± 0.05 V from that of the stack with no layer, for an unknown cause. So the zero of these shifts is unsure by about that much, and those from the blank were mostly more negative than the measured ones.", "threshold_shift_of_all_cells_V": {"mean": -0.38, "standard_error": 0.07, "cells": 128, "mean_from_the_stack_with_no_layer": -0.116}, "r2SCAN": {"vacuum_step_hafnia_less_silica_eV": -1.231, "slab_gap_eV": 4.161, "highest_filled_state_shares": {"O": 0.95, "Si": 0.0, "Hf": 0.05, "Dy": 0.0, "Lu": 0.0}, "lowest_empty_state_shares": {"O": 0.55, "Si": 0.05, "Hf": 0.18, "Dy": 0.17, "Lu": 0.05}, "threshold_shift_V": -0.768, "largest_force_left_eV_per_angstrom": 0.257, "dopants": {"Dy": {"effective_coordination_number": 4.82, "oxygen_bond_angstrom": 2.234, "share_of_its_oxygens_on_Si": 0.33, "share_of_its_oxygens_on_Hf": 0.67}, "Lu": {"effective_coordination_number": 4.19, "oxygen_bond_angstrom": 2.133, "share_of_its_oxygens_on_Si": 0.33, "share_of_its_oxygens_on_Hf": 0.67}}, "Si_O_Si_bridges": 43, "oxygens_on_one_Si": 10, "O_O_bonds": 0}, "HSE06_on_that_structure": {"vacuum_step_hafnia_less_silica_eV": -1.348, "slab_gap_eV": 5.186}, "structure_from_the_learned_potentials": {"cell_angstrom": [10.5, 10.5, 29.0], "elements": "O O O O Si O O Si O O O Si O O Si O O Si O O O O O O O O O O Si O Si O Si O O Si O Si O O O O Si O Si O O Si O O Si Si Si O O Si O O O O O Si Si O Si Si O Si Si Si O O O O O O O O O O O Hf Hf O Hf Hf O O O O O O O O O O O O O Hf O Hf O Hf O O O Hf O O O O Hf O O O O O Hf O Hf O Hf Hf Hf Hf Hf Hf Hf Hf O O O Hf Hf O O Hf O O O Hf O Hf O Dy Dy O Dy Lu Dy O O O O O O O Dy O O O Lu Dy", "tags": "10111101010011110011001101001001100010001001010101010111000000010100100111211111222121211122212122222212121112221111221211211111212212222222111211111111111111111111", "positions_angstrom": [[4.168, 9.548, 10.027], [8.316, 8.392, 5.316], [5.24, 5.269, 12.337], [5.077, 10.273, 15.614], [2.875, 2.154, 11.35], [4.319, 2.609, 11.961], [6.318, 6.711, 5.137], [5.802, 2.454, 11.241], [1.421, 1.264, 5.391], [8.054, 9.057, 9.794], [6.534, 1.057, 5.816], [5.37, 5.598, 5.829], [6.966, 2.392, 12.41], [6.106, 3.76, 10.356], [8.668, 9.302, 11.274], [3.358, 1.516, 9.908], [9.181, 1.003, 5.457], [1.27, 0.757, 8.688], [10.191, 9.679, 11.29], [9.701, 2.234, 11.978], [0.269, 9.429, 5.592], [5.67, 9.144, 5.624], [8.454, 5.338, 12.436], [3.129, 7.538, 8.646], [2.613, 5.385, 7.432], [4.219, 1.673, 18.335], [7.86, 4.992, 7.993], [8.038, 2.604, 7.174], [5.523, 5.252, 10.771], [3.978, 0.631, 5.592], [2.709, 4.539, 6.048], [9.201, 6.175, 9.957], [2.811, 8.643, 9.778], [3.137, 3.019, 6.345], [5.168, 0.045, 7.889], [8.206, 8.943, 8.216], [1.645, 9.766, 9.358], [0.126, 0.5, 5.975], [1.202, 4.577, 5.456], [2.591, 0.856, 7.761], [4.314, 5.452, 9.67], [9.595, 8.329, 7.638], [6.825, 8.054, 5.899], [6.718, 6.336, 10.52], [2.78, 1.459, 6.26], [5.84, 1.153, 10.253], [8.992, 4.563, 5.654], [8.18, 6.394, 11.223], [10.44, 6.802, 5.663], [8.844, 1.398, 14.177], [10.389, 5.257, 6.136], [4.268, 5.132, 16.593], [3.793, 6.082, 8.273], [4.915, 5.777, 15.25], [9.666, 3.701, 9.803], [8.306, 1.472, 12.68], [3.939, 5.173, 5.16], [8.042, 10.459, 7.651], [7.034, 8.044, 7.528], [0.086, 0.824, 7.587], [4.993, 6.322, 7.23], [9.786, 8.22, 6.022], [7.77, 4.099, 6.644], [8.451, 7.832, 11.978], [9.235, 4.966, 8.863], [4.623, 0.458, 9.409], [6.305, 4.276, 5.985], [5.329, 0.082, 6.266], [0.112, 2.798, 10.722], [7.97, 1.132, 6.539], [10.423, 5.112, 7.771], [2.39, 8.06, 11.209], [4.203, 3.407, 20.254], [9.619, 3.454, 20.152], [5.707, 7.085, 23.808], [9.494, 7.49, 20.164], [1.611, 3.313, 11.275], [4.382, 9.16, 17.981], [4.274, 7.0, 20.224], [1.583, 1.6, 15.932], [8.47, 1.834, 22.046], [1.75, 8.83, 23.435], [4.336, 0.082, 22.336], [1.815, 7.803, 19.084], [9.584, 3.584, 22.335], [8.35, 7.339, 16.71], [5.748, 5.328, 21.852], [1.393, 2.458, 18.701], [10.285, 7.938, 17.582], [6.834, 6.815, 19.743], [8.149, 7.08, 23.861], [2.897, 0.081, 23.859], [3.221, 5.332, 22.047], [3.525, 6.485, 17.197], [0.456, 7.083, 23.807], [8.31, 6.13, 15.074], [5.707, 3.581, 23.81], [0.5, 8.83, 21.85], [2.898, 3.581, 23.863], [1.749, 5.331, 23.435], [8.149, 0.081, 23.859], [7.002, 8.83, 23.436], [0.422, 3.923, 14.886], [1.75, 1.829, 23.435], [6.947, 3.555, 15.592], [0.498, 5.332, 21.849], [9.589, 0.076, 20.202], [0.216, 9.122, 19.291], [0.829, 5.219, 17.837], [3.22, 1.833, 22.046], [8.472, 8.831, 22.046], [8.469, 5.332, 22.045], [5.59, 5.33, 19.714], [7.105, 1.614, 17.843], [0.677, 7.145, 15.308], [8.389, 5.523, 17.802], [8.148, 3.583, 23.862], [5.748, 1.823, 21.853], [1.56, 6.969, 17.161], [0.497, 1.822, 21.851], [1.159, 3.443, 16.72], [8.866, 9.083, 15.613], [7.0, 1.83, 23.437], [7.526, 8.667, 20.033], [3.494, 8.81, 19.64], [7.525, 3.623, 17.401], [0.274, 9.467, 15.968], [5.96, 1.691, 19.594], [4.335, 3.582, 22.339], [2.909, 1.758, 19.847], [2.898, 7.081, 23.86], [5.748, 8.829, 21.852], [4.28, 0.224, 20.321], [9.586, 0.082, 22.334], [7.001, 5.331, 23.437], [3.22, 8.831, 22.046], [0.457, 3.583, 23.805], [4.336, 7.083, 22.336], [5.708, 0.082, 23.808], [0.457, 0.082, 23.807], [10.444, 0.046, 17.72], [10.032, 1.799, 19.051], [1.927, 10.354, 19.586], [9.586, 7.082, 22.334], [7.911, 0.037, 12.03], [0.553, 1.795, 13.978], [3.405, 0.443, 16.734], [3.087, 4.032, 16.453], [6.618, 4.969, 14.012], [9.808, 5.433, 19.371], [4.549, 8.089, 15.966], [2.256, 8.951, 16.411], [9.559, 2.917, 17.43], [6.57, 8.025, 16.285], [0.744, 10.087, 14.155], [6.786, 3.626, 19.51], [0.616, 1.557, 9.875], [5.43, 4.789, 17.694], [7.149, 10.274, 16.453], [2.164, 1.106, 12.362], [7.989, 8.936, 18.175], [6.863, 0.029, 20.047], [1.44, 9.6, 12.205], [10.066, 5.774, 14.039]]}, "structure_after_r2SCAN": {"cell_angstrom": [10.5, 10.5, 29.0], "elements": "O O O O Si O O Si O O O Si O O Si O O Si O O O O O O O O O O Si O Si O Si O O Si O Si O O O O Si O Si O O Si O O Si Si Si O O Si O O O O O Si Si O Si Si O Si Si Si O O O O O O O O O O O Hf Hf O Hf Hf O O O O O O O O O O O O O Hf O Hf O Hf O O O Hf O O O O Hf O O O O O Hf O Hf O Hf Hf Hf Hf Hf Hf Hf Hf O O O Hf Hf O O Hf O O O Hf O Hf O Dy Dy O Dy Lu Dy O O O O O O O Dy O O O Lu Dy", "tags": "10111101010011110011001101001001100010001001010101010111000000010100100111211111222121211122212122222212121112221111221211211111212212222222111211111111111111111111", "positions_angstrom": [[4.183, 9.538, 10.018], [8.316, 8.392, 5.316], [5.172, 5.2, 12.282], [5.037, 10.169, 15.617], [2.864, 2.13, 11.348], [4.305, 2.582, 11.96], [6.318, 6.711, 5.137], [5.778, 2.448, 11.219], [1.421, 1.264, 5.391], [7.927, 9.032, 9.774], [6.534, 1.057, 5.816], [5.37, 5.598, 5.829], [6.927, 2.394, 12.403], [6.071, 3.735, 10.305], [8.568, 9.27, 11.24], [3.353, 1.507, 9.9], [9.181, 1.003, 5.457], [1.27, 0.757, 8.688], [10.092, 9.614, 11.111], [9.637, 2.203, 11.901], [0.269, 9.429, 5.592], [5.67, 9.144, 5.624], [8.322, 5.283, 12.368], [3.147, 7.553, 8.607], [2.613, 5.385, 7.432], [4.052, 1.556, 18.188], [7.86, 4.992, 7.993], [8.038, 2.604, 7.174], [5.476, 5.219, 10.731], [3.978, 0.631, 5.592], [2.709, 4.539, 6.048], [9.161, 6.169, 9.96], [2.838, 8.632, 9.756], [3.137, 3.019, 6.345], [5.168, 0.045, 7.889], [8.206, 8.943, 8.216], [1.665, 9.777, 9.384], [0.126, 0.5, 5.975], [1.202, 4.577, 5.456], [2.591, 0.856, 7.761], [4.252, 5.412, 9.657], [9.595, 8.329, 7.638], [6.825, 8.054, 5.899], [6.642, 6.324, 10.465], [2.78, 1.459, 6.26], [5.837, 1.138, 10.252], [8.992, 4.563, 5.654], [8.09, 6.377, 11.189], [10.44, 6.802, 5.663], [8.832, 1.428, 14.128], [10.389, 5.257, 6.136], [4.111, 5.068, 16.398], [3.793, 6.082, 8.273], [4.836, 5.726, 15.098], [9.671, 3.695, 9.779], [8.267, 1.458, 12.651], [3.939, 5.173, 5.16], [8.042, 10.459, 7.651], [7.034, 8.044, 7.528], [0.086, 0.824, 7.587], [4.993, 6.322, 7.23], [9.786, 8.22, 6.022], [7.77, 4.099, 6.644], [8.343, 7.81, 11.955], [9.235, 4.966, 8.863], [4.626, 0.451, 9.406], [6.305, 4.276, 5.985], [5.329, 0.082, 6.266], [0.091, 2.782, 10.702], [7.97, 1.132, 6.539], [10.423, 5.112, 7.771], [2.407, 8.024, 11.169], [3.885, 3.274, 20.083], [9.327, 3.313, 19.939], [5.4, 6.954, 23.626], [9.25, 7.297, 20.021], [1.584, 3.273, 11.286], [4.019, 9.036, 17.833], [3.909, 6.872, 20.048], [1.51, 1.55, 15.78], [8.163, 1.703, 21.863], [1.443, 8.7, 23.252], [4.029, -0.049, 22.153], [1.474, 7.696, 18.863], [9.276, 3.453, 22.152], [8.158, 7.179, 16.651], [5.441, 5.197, 21.67], [1.078, 2.312, 18.516], [10.082, 7.796, 17.306], [6.476, 6.766, 19.535], [7.842, 6.949, 23.678], [2.59, -0.05, 23.676], [2.914, 5.201, 21.864], [3.338, 6.422, 16.962], [0.149, 6.952, 23.624], [8.117, 5.947, 15.04], [5.4, 3.45, 23.627], [0.192, 8.699, 21.667], [2.591, 3.45, 23.68], [1.442, 5.2, 23.252], [7.842, -0.05, 23.676], [6.695, 8.699, 23.253], [0.326, 3.866, 14.757], [1.443, 1.698, 23.252], [6.675, 3.389, 15.62], [0.191, 5.201, 21.666], [9.252, -0.027, 20.012], [-0.197, 9.004, 19.024], [0.743, 5.163, 17.643], [2.913, 1.702, 21.863], [8.165, 8.7, 21.863], [8.162, 5.201, 21.862], [5.243, 5.271, 19.537], [7.443, 1.58, 18.049], [0.436, 7.155, 15.063], [8.26, 5.444, 17.797], [7.841, 3.452, 23.68], [5.441, 1.692, 21.67], [1.396, 6.934, 16.927], [0.19, 1.692, 21.668], [1.016, 3.357, 16.622], [8.545, 8.963, 15.487], [6.693, 1.699, 23.254], [7.232, 8.522, 19.905], [3.124, 8.71, 19.478], [7.394, 3.613, 17.37], [0.001, 9.324, 15.69], [5.678, 1.622, 19.493], [4.028, 3.452, 22.156], [2.581, 1.622, 19.652], [2.591, 6.95, 23.677], [5.441, 8.698, 21.67], [3.916, 0.1, 20.162], [9.279, -0.049, 22.151], [6.694, 5.2, 23.254], [2.913, 8.7, 21.863], [0.15, 3.452, 23.622], [4.028, 6.952, 22.153], [5.401, -0.048, 23.626], [0.15, -0.049, 23.624], [10.101, -0.04, 17.431], [9.547, 1.667, 18.716], [1.589, 10.232, 19.35], [9.279, 6.951, 22.151], [7.864, 0.022, 12.012], [0.514, 1.786, 13.875], [3.239, 0.322, 16.574], [2.966, 3.947, 16.26], [6.495, 4.767, 13.968], [9.822, 5.286, 19.277], [4.459, 8.023, 15.849], [2.031, 8.884, 16.177], [9.437, 2.991, 17.15], [6.366, 7.928, 16.592], [0.529, 10.043, 13.944], [6.443, 3.552, 19.352], [0.607, 1.535, 9.874], [5.234, 4.784, 17.546], [7.052, 10.135, 16.643], [2.167, 1.054, 12.332], [8.103, 8.803, 18.185], [6.359, -0.24, 19.565], [1.346, 9.582, 12.04], [9.9, 5.642, 13.96]]}, "notes_on_the_results": {"known_limit": "Where our DFT code holds a lanthanide's 4f shell in the core, it uses pslibrary's PAW files with an added f projector. That projector was set by agreement with VASP, so a repeat in VASP isn't wholly independent. "}, "run_times": ["melt and quench of 2 cells with the learned potential PET-MAD, 64 runs (164 atoms): 1,991 to 6,834 s each on 4 vCPUs (AMD EPYC, Intel Xeon).", "r²SCAN relaxation in our DFT code, 128 runs (164 atoms): 151 to 884 s each on 16 vCPUs (AMD EPYC, Intel Xeon).", "HSE06 single point in our DFT code, 4 runs (164 atoms): 485 to 964 s each on 16 vCPUs (AMD EPYC, Intel Xeon)."]}